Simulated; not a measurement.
{"formula": "AgCrO2F2", "space_group": "P2_1/m", "property": "altermagnetism and spin splitting", "method": {"name": "r²SCAN+U (U = 1 eV on Cr)", "program": "dft", "known_error": "Its classing of a given order agreed with a second analysis for all 137 antiferromagnets in our tests, so it is as sure as the calculated order and structure."}, "notes": ["These values belong to the calculated collinear order, which may well not be the real one, and another order would have others.", "In the calculated order, spins are opposed in half of the Cr–Cr pairs at 3.14 Å and in all at 3.58 Å. The real crystal's pattern can be another.", "The remaining notes are on the crystal's structure and ground state.", "r²SCAN+U can choose the wrong magnetic order, or give one to a crystal that really has none."], "caution": "The crystal's structure or ground state is in some doubt; see the notes after the results.", "structure": {"cell": {"a": 6.669, "b": 3.581, "c": 6.906, "beta": 115.11}, "sites": [["Ag", "2e", 0.1673, 0.25, 0.2524], ["Cr", "2e", 0.3581, 0.25, 0.8021], ["O", "2e", 0.1726, 0.25, 0.5607], ["O", "2e", 0.5861, 0.25, 0.1242], ["F", "2e", 0.1251, 0.25, 0.9021], ["F", "2e", 0.5939, 0.25, 0.7197]], "relaxed_in": "r²SCAN+U (U = 1 eV on Cr)", "starting_structure": "a calculated one from the Open Quantum Materials Database"}, "values": {"is_altermagnet": false, "largest_spin_moment_within_a_sphere_μB": 1.08}, "ground_state": {"method": "r²SCAN+U", "program": "dft", "energy_above_hull_meV_per_atom": 95, "magnetic_order": "antiferromagnetic"}, "notes_on_the_results": {"notes": ["It isn't an altermagnet, since a translation takes one spin's atoms to the other's, which makes the two spins' bands the same at every k-point. None of the orders that were searched is one.", "The remaining notes are on the crystal's structure and ground state.", "In its magnetic order, a distortion shifts atoms by up to 0.01 Å, which is averaged out in the structure that is given.", "In our tests on oxides of tetravalent or pentavalent Cr, so narrow a gap in r²SCAN with a U was typically a quarter of HSE06's. So it may be several times too narrow, though the only one that we could set against measurement was too wide."]}}